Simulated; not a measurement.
{"formula": "MoSb4O12", "space_group": "I4/mmm", "property": "Bader charges", "method": {"name": "r²SCAN+U (U = 2.7 eV on Mo), with Bader's analysis of the density", "program": "our DFT code", "known_error": "In our tests on over 100 crystals, our DFT code's and VASP's mean charges of an element differed by 0.01 e in the median, and by about 0.3 e at most, in perchlorates, where our DFT code's match a calculation with all the electrons."}, "notes": ["A Bader charge is not an oxidation state: in a salt it's usually smaller, and in an alloy it also counts how the atoms share the space.", "Our own script averages the atoms' charges, and gives any maximum of the density on a bond between two like atoms of a non-metal or metalloid to those atoms.", "The values leave out spin–orbit coupling.", "The remaining notes are on the crystal's structure and ground state.", "The gap in r²SCAN+U may be too narrow, but a U on Mo or W can also open a gap in a crystal that is really a metal.", "r²SCAN+U can choose the wrong magnetic order, or give one to a crystal that really has none."], "structure": {"cell": {"a": 7.67, "c": 7.271}, "sites": [["Mo", "2a", 0, 0, 0], ["Sb", "8f", 0.25, 0.25, 0.25], ["O", "8h", 0.3087, 0.3087, 0], ["O", "16n", 0, 0.232, 0.1749]], "relaxed_in": "r²SCAN+U (U = 2.7 eV on Mo)", "starting_structure": "a calculated one from the Alexandria database"}, "values": {"mean_charges_e": {"Mo": 2.37, "Sb": 3.16, "O": -1.25}, "mean_basin_volumes_Å3": {"Mo": 10.5, "Sb": 9.0, "O": 13.8}}, "ground_state": {"method": "r²SCAN+U", "program": "our DFT code", "energy_above_hull_meV_per_atom": 72, "magnetic_order": "antiferromagnetic"}, "run_times": {"this_property": ["Our DFT code, r²SCAN+U single point with Bader charges (34 atoms, 108 k-points, spin-polarised): 45 s on 16 vCPUs (AMD EPYC)."]}}